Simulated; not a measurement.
{"formula": "CsCdAuS2", "space_group": "Cmme", "property": "surface energy and band edges", "of": {"face": "(1 1 1)", "termination": "half a plane of Au, with Cs at 0.09 Å beneath it as cut"}, "method": {"name": "r²SCAN+rVV10 on a slab, with HSE06 for the band edges that are marked so", "program": "dft", "known_error": "In our tests on ten faces, ionisation energies were on average 0.4 eV off in HSE06 and 0.8 in r²SCAN, and up to 1.1 and 1.7 too low (MgO), and seven faces' affinities 0.3 and 0.4 eV off on average, and up to 0.9 and 1.2; the surface energy is untested."}, "notes": ["The band edges are the crystal's own, and leave out the face's states in the gap.", "The cut leaves half of one plane on each side, and a face that ends in a whole plane can have very different values.", "The cut breaks 12.3 Cs–S (3.52 to 3.82 Å), 3.1 Cd–S (2.59 Å) and 1.5 Au–S (2.32 Å) bonds per nm², for the two new faces together.", "The slab is bare and stoichiometric. A learned potential (PET-OMat) chose its cut and starting positions, from which r²SCAN+rVV10 relaxed it, with its middle held. A reconstruction may have been missed.", "The remaining notes are on the crystal's structure and ground state.", "The gap in r²SCAN+rVV10 is typically 20 to 30% too narrow, by our tests.", "With spin–orbit coupling a gap in r²SCAN+rVV10 is usually too narrow, so it needn't be nearer the real one than the gap without."], "caution": "Some of these results are doubtful; see the notes after them.", "structure": {"cell": {"a": 6.532, "b": 13.949, "c": 6.056}, "sites": [["Cs", "4g", 0, 0.25, 0.2713], ["Cd", "4a", 0.25, 0, 0], ["Au", "4d", 0, 0, 0.5], ["S", "8m", 0, 0.1103, 0.7869]], "relaxed_in": "r²SCAN+rVV10", "starting_structure": "a measured one from the Crystallography Open Database", "slab": {"atoms": 100, "thickness_A": 21.2, "surface_cell": {"a": 8.91, "b": 15.21, "gamma": 74.3}}}, "values": {"surface_energy_J_per_m2": 0.58, "ionisation_energy_eV": 4.34, "electron_affinity_eV": 1.81, "ionisation_energy_hse06_eV": 4.66, "electron_affinity_hse06_eV": 1.58, "gap_at_face_eV": 2.13, "empty_surface_states_below_conduction_bottom_eV": 0.4, "tensile_surface_stress_averaged_over_directions_N_per_m": 0.0, "outer_atoms_move_out_from_slab_middle_A": {"Au": -1.27}}, "ground_state": {"method": "r²SCAN+rVV10", "program": "dft", "energy_above_hull_meV_per_atom": 0, "magnetic_order": "none"}, "notes_on_the_results": {"notes": ["Relaxing moves Au atoms by up to 1.4 Å, so the values are of a face that has rearranged, and may no longer end as it was cut.", "The values leave out spin–orbit coupling, which takes the crystal's gap from 2.53 to 2.39 eV, and can move both band edges.", "Another cut of this face gives 0.54 J/m²."]}, "run_times": {"this_property": ["The learned potential PET-OMat, first guess at the structure, which DFT may not use (10 atoms): 13 s on 4 vCPUs (AMD EPYC).", "The learned potential PET-OMat, screening and relaxations of candidate slabs, 3 runs (at most 128 atoms): from 1.8 min (1 face) to 4.8 min (14 faces) on 16 vCPUs, summing to 8.3 min.", "r²SCAN+rVV10 relaxation in a fixed cell, 8 runs (cell with vacuum): from 13 s (20 atoms, 9 k-points, 4 steps) to 2.3 min (100 atoms, 4 k-points, 8 steps) on 16 vCPUs (AMD EPYC), summing to 10 min.", "r²SCAN+rVV10 single point, 11 runs (cell with vacuum): from 14 s (20 atoms, 16 k-points) to 98 s (100 atoms, 6 k-points) on 16 vCPUs (AMD EPYC), summing to 8.0 min.", "r²SCAN+rVV10 single point, 5 runs: from 11 s (10 atoms, 4×4×4 k-mesh) to 34 s (20 atoms, 36 k-points) on 4 vCPUs (AMD EPYC), summing to 1.9 min.", "r²SCAN+rVV10 single point with band energies, 4 runs (cell with vacuum): from 31 s (30 atoms, 16 k-points, bands at 16 k-points) to 4.1 min (100 atoms, 6 k-points, bands at 14 k-points) on 16 vCPUs (AMD EPYC), summing to 11 min.", "r²SCAN+rVV10 single point with band energies (10 atoms, 36 k-points, bands at 1 k-point): 10 s on 4 vCPUs (AMD EPYC).", "HSE06 single point with band energies (10 atoms, 36 k-points, bands at 5 k-points): 29 s on 16 vCPUs (Intel Xeon).", "HSE06 single point, 4 runs (cell with vacuum): from 19 s (20 atoms, 4 k-points) to 2.8 min (60 atoms, 2 k-points) on 16 vCPUs (AMD EPYC), summing to 6.3 min.", "Together these used 12 vCPU-hours.", "These runs were for 4 cuts of its faces together."]}}